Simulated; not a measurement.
{"material": "amorphous Si₀.₇Ti₀.₃O₂ on monolayer MoS₂", "family": "amorphous insulators on monolayer channels", "design": {"channel": "MoS2", "host": "Si", "guest": "Ti", "share": 0.3, "nitrogen": 0}, "what": "one cell of amorphous Si₀.₇Ti₀.₃O₂", "formula": "Ti11O74Si26", "method": "Quenched from the melt with the learned potential PET-MAD, which also gave the vibrations, and relaxed with its cell in r²SCAN (our DFT code). The gap with vibrations is from one snapshot, so its difference from the gap at rest is noisy. A gap is at Γ. It passes over one filled level for every 20 anions, and up to as many empty ones that are spread over fewer than ten atoms. The optical permittivity is from r²SCAN in VASP.", "check_against_measurements": {"summary": "This method failed its check, against 20 barriers for holes by photoemission on MoS₂ and WS₂ of one or more layers. A change of insulator was 1.31 eV off (root mean square), where 0.5 was allowed and predicting no change gives 1.28. The values were 1.0 eV off, and the worst, one each of TiO₂ and ZnO, 2.5 eV. Three changes of channel on silica were 0.95 eV off, against 0.57. Six conduction edges by internal photoemission were from 0.4 eV too low to 1.4 eV too high. These figures are from before hydrogen was tethered to the anions in the melt. The channel's gap, which the barrier for electrons subtracts, is unchecked, as are the density, the permittivity and the bonds.", "properties": {}}, "caveats": ["By our own rule, a cell is partly crystallised if its cations' strongest Bragg peak is over half a perfect crystal's. Glassy ones have 0.15 to 0.4 of it, and some lie between.", "The hybrid's gaps of these glasses can miss those of real films by about 2 eV either way. Silica's is 9.9 eV against a measured 8.9 (Afanas'ev and Stesmans, 2000)."], "quench_ps": 13.8, "partly_crystallised": false, "density_g_cm3": 2.384, "optical_permittivity_zz": 2.661, "gap_ev": {"r2scan": 3.745, "hse06": 4.867, "dielectric_dependent_pbe0": 6.941, "dielectric_dependent_pbe0_with_vibrations": 6.844}, "cations": {"Si": {"anions_around": 4.0, "median_bond_angstrom": 1.624}, "Ti": {"anions_around": 4.727, "median_bond_angstrom": 1.849}}, "largest_force_left_ev_angstrom": 0.031, "structure_from_learned_potential": {"lattice_angstrom": [[11.943, 0.0, 0.0], [0.0, 11.943, 0.0], [0.0, 0.0, 11.943]], "sites_fractional": [["O", 0.5162, 0.7698, 0.1581], ["O", 0.7347, 0.2654, 0.3828], ["O", 0.7347, 0.7664, 0.1428], ["O", 0.2869, 0.4707, 0.2911], ["Si", 0.0582, 0.9118, 0.5066], ["Si", 0.6746, 0.1618, 0.4487], ["Si", 0.8579, 0.7331, 0.1874], ["Si", 0.5216, 0.6241, 0.9002], ["O", 0.6297, 0.5753, 0.1345], ["O", 0.9657, 0.8139, 0.5173], ["O", 0.2575, 0.8328, 0.83], ["Si", 0.4749, 0.9993, 0.7603], ["O", 0.1955, 0.1405, 0.5573], ["O", 0.1046, 0.8694, 0.9785], ["O", 0.9311, 0.2426, 0.4742], ["Ti", 0.912, 0.4616, 0.7491], ["Si", 0.2778, 0.5996, 0.6508], ["O", 0.8619, 0.2116, 0.0733], ["O", 0.285, 0.1242, 0.0899], ["Si", 0.6221, 0.7061, 0.1012], ["O", 0.6305, 0.1847, 0.1823], ["Si", 0.9507, 0.1441, 0.0004], ["O", 0.4733, 0.8642, 0.7594], ["Si", 0.4467, 0.4053, 0.5709], ["O", 0.3529, 0.0357, 0.7097], ["O", 0.3122, 0.8266, 0.0424], ["Si", 0.2132, 0.7936, 0.9541], ["O", 0.4825, 0.5255, 0.9842], ["O", 0.5783, 0.5856, 0.784], ["O", 0.9767, 0.5061, 0.623], ["O", 0.1308, 0.2563, 0.2141], ["O", 0.9438, 0.3075, 0.7748], ["O", 0.905, 0.1166, 0.8745], ["Si", 0.814, 0.4865, 0.2493], ["O", 0.1246, 0.4042, 0.4605], ["O", 0.6475, 0.5725, 0.5689], ["O", 0.1255, 0.1217, 0.7811], ["O", 0.5469, 0.2282, 0.7868], ["O", 0.4913, 0.4215, 0.1899], ["Si", 0.3281, 0.2277, 0.0106], ["Ti", 0.2622, 0.1719, 0.237], ["Ti", 0.2239, 0.2856, 0.5459], ["O", 0.4606, 0.2294, 0.9966], ["O", 0.5523, 0.4082, 0.6558], ["O", 0.4928, 0.0448, 0.8874], ["O", 0.9328, 0.1162, 0.6533], ["O", 0.2728, 0.2413, 0.8877], ["O", 0.6062, 0.7091, 0.9654], ["Ti", 0.1381, 0.2657, 0.8237], ["O", 0.5837, 0.0988, 0.3715], ["Ti", 0.1306, 0.3548, 0.0708], ["Si", 0.1314, 0.5569, 0.8727], ["O", 0.1092, 0.9074, 0.1965], ["O", 0.229, 0.0495, 0.3117], ["O", 0.8235, 0.6563, 0.4963], ["O", 0.9934, 0.0253, 0.467], ["O", 0.1834, 0.619, 0.5564], ["Ti", 0.4078, 0.3757, 0.3057], ["Si", 0.7455, 0.5473, 0.4789], ["O", 0.9804, 0.026, 0.0613], ["Ti", 0.16, 0.3902, 0.3044], ["Si", 0.5478, 0.1695, 0.9116], ["Si", 0.5604, 0.4688, 0.0821], ["O", 0.4245, 0.2103, 0.2597], ["O", 0.8716, 0.5966, 0.1907], ["O", 0.7242, 0.5341, 0.3452], ["Ti", 0.2048, 0.0457, 0.6767], ["O", 0.0961, 0.4554, 0.1721], ["O", 0.7679, 0.3912, 0.1712], ["O", 0.7515, 0.196, 0.7285], ["Si", 0.919, 0.7231, 0.4293], ["Si", 0.6238, 0.172, 0.6897], ["O", 0.126, 0.9277, 0.6224], ["O", 0.5823, 0.0413, 0.6875], ["Si", 0.6367, 0.5094, 0.6901], ["O", 0.314, 0.853, 0.2706], ["O", 0.7607, 0.4781, 0.7403], ["O", 0.6701, 0.1686, 0.9636], ["Si", 0.8813, 0.1827, 0.7601], ["Si", 0.3713, 0.7792, 0.7778], ["O", 0.3696, 0.2938, 0.5838], ["Si", 0.908, 0.1147, 0.5203], ["Si", 0.1979, 0.9177, 0.2966], ["Si", 0.0312, 0.9031, 0.0864], ["O", 0.6316, 0.3771, 0.0161], ["O", 0.2131, 0.5618, 0.7638], ["O", 0.997, 0.5528, 0.8394], ["O", 0.0588, 0.2323, 0.983], ["Si", 0.8444, 0.3348, 0.4237], ["O", 0.4069, 0.6863, 0.8685], ["O", 0.1451, 0.8727, 0.411], ["Ti", 0.716, 0.264, 0.0849], ["O", 0.8003, 0.4261, 0.5161], ["O", 0.6134, 0.2112, 0.5601], ["O", 0.1421, 0.4313, 0.929], ["O", 0.7789, 0.0823, 0.4897], ["Si", 0.5313, 0.1214, 0.2461], ["O", 0.9427, 0.8018, 0.1073], ["O", 0.0142, 0.6285, 0.4008], ["O", 0.1654, 0.3263, 0.6852], ["O", 0.1686, 0.6625, 0.9506], ["Ti", 0.4083, 0.8735, 0.1546], ["O", 0.4806, 0.0082, 0.1897], ["O", 0.3643, 0.5075, 0.6058], ["Ti", 0.0684, 0.5395, 0.5093], ["O", 0.4767, 0.411, 0.4374], ["O", 0.3422, 0.7174, 0.6619], ["O", 0.9058, 0.4135, 0.33], ["O", 0.2677, 0.2818, 0.3693], ["O", 0.2841, 0.3348, 0.0852], ["O", 0.8759, 0.7792, 0.3147]]}, "structure_after_r2scan": {"lattice_angstrom": [[12.075, -0.179, -0.099], [-0.179, 11.802, 0.033], [-0.099, 0.033, 11.933]], "sites_fractional": [["O", 0.5129, 0.7597, 0.1716], ["O", 0.7307, 0.2621, 0.3842], ["O", 0.7299, 0.7729, 0.1464], ["O", 0.307, 0.4733, 0.2842], ["Si", 0.0546, 0.9179, 0.5073], ["Si", 0.6729, 0.1555, 0.4508], ["Si", 0.8518, 0.7382, 0.1903], ["Si", 0.5199, 0.6236, 0.901], ["O", 0.6349, 0.5751, 0.1321], ["O", 0.9613, 0.8186, 0.5205], ["O", 0.2575, 0.8284, 0.835], ["Si", 0.4715, 0.9986, 0.7653], ["O", 0.1956, 0.1422, 0.553], ["O", 0.1048, 0.8643, 0.9812], ["O", 0.923, 0.2477, 0.4837], ["Ti", 0.9104, 0.4606, 0.7401], ["Si", 0.2739, 0.6003, 0.6442], ["O", 0.8656, 0.2115, 0.0734], ["O", 0.2915, 0.133, 0.0856], ["Si", 0.6174, 0.7078, 0.1064], ["O", 0.6327, 0.1746, 0.1807], ["Si", 0.952, 0.1442, 0.0008], ["O", 0.4692, 0.8624, 0.7696], ["Si", 0.4469, 0.4109, 0.5746], ["O", 0.3529, 0.0353, 0.7102], ["O", 0.3106, 0.8189, 0.0479], ["Si", 0.211, 0.7893, 0.9575], ["O", 0.4887, 0.5175, 0.9818], ["O", 0.5862, 0.5942, 0.7889], ["O", 0.9782, 0.4968, 0.6116], ["O", 0.1467, 0.2568, 0.2078], ["O", 0.9446, 0.3077, 0.771], ["O", 0.9028, 0.1153, 0.8759], ["Si", 0.8063, 0.4894, 0.2565], ["O", 0.1299, 0.4013, 0.4462], ["O", 0.646, 0.5797, 0.572], ["O", 0.1244, 0.1231, 0.7772], ["O", 0.5509, 0.2303, 0.785], ["O", 0.5038, 0.4129, 0.1883], ["Si", 0.3325, 0.2374, 0.0036], ["Ti", 0.2734, 0.1691, 0.2353], ["Ti", 0.2254, 0.2891, 0.5428], ["O", 0.4636, 0.2408, 0.9907], ["O", 0.5502, 0.4138, 0.6624], ["O", 0.4875, 0.0489, 0.8911], ["O", 0.928, 0.1106, 0.6567], ["O", 0.2747, 0.2455, 0.8804], ["O", 0.5925, 0.718, 0.9722], ["Ti", 0.1401, 0.27, 0.8185], ["O", 0.5832, 0.0887, 0.3724], ["Ti", 0.1367, 0.3552, 0.0668], ["Si", 0.129, 0.555, 0.8646], ["O", 0.1102, 0.9047, 0.1963], ["O", 0.2369, 0.0459, 0.3108], ["O", 0.8252, 0.6534, 0.4976], ["O", 0.9915, 0.0323, 0.4678], ["O", 0.1829, 0.6115, 0.5449], ["Ti", 0.421, 0.3756, 0.3079], ["Si", 0.7389, 0.5481, 0.4822], ["O", 0.9845, 0.0255, 0.0606], ["Ti", 0.1794, 0.3922, 0.2965], ["Si", 0.548, 0.1744, 0.9115], ["Si", 0.5688, 0.4637, 0.0796], ["O", 0.4326, 0.2069, 0.261], ["O", 0.8636, 0.6006, 0.1959], ["O", 0.715, 0.5348, 0.3483], ["Ti", 0.2061, 0.0499, 0.6767], ["O", 0.1049, 0.4556, 0.1697], ["O", 0.7657, 0.3872, 0.1806], ["O", 0.7518, 0.1962, 0.7286], ["Si", 0.9168, 0.7263, 0.4307], ["Si", 0.6244, 0.1701, 0.6911], ["O", 0.1239, 0.9312, 0.6237], ["O", 0.5801, 0.0379, 0.6942], ["Si", 0.6378, 0.5166, 0.6943], ["O", 0.3076, 0.8426, 0.2776], ["O", 0.7616, 0.4833, 0.7403], ["O", 0.6695, 0.1684, 0.9643], ["Si", 0.8799, 0.1809, 0.7604], ["Si", 0.3666, 0.7745, 0.7807], ["O", 0.3692, 0.2965, 0.5852], ["Si", 0.9039, 0.115, 0.5233], ["Si", 0.1971, 0.9136, 0.2987], ["Si", 0.0315, 0.9012, 0.086], ["O", 0.6431, 0.377, 0.0138], ["O", 0.2073, 0.5638, 0.7561], ["O", 0.9961, 0.553, 0.8299], ["O", 0.0613, 0.2317, 0.9814], ["Si", 0.8358, 0.3371, 0.4317], ["O", 0.4024, 0.6729, 0.863], ["O", 0.1381, 0.877, 0.4127], ["Ti", 0.7203, 0.2604, 0.0868], ["O", 0.7858, 0.4242, 0.523], ["O", 0.6127, 0.206, 0.5602], ["O", 0.1391, 0.4271, 0.9177], ["O", 0.7762, 0.0775, 0.4916], ["Si", 0.533, 0.1146, 0.2465], ["O", 0.9375, 0.803, 0.1076], ["O", 0.0121, 0.6372, 0.3987], ["O", 0.1659, 0.3298, 0.6786], ["O", 0.1666, 0.6561, 0.9502], ["Ti", 0.4046, 0.8608, 0.1645], ["O", 0.4739, 0.0012, 0.1914], ["O", 0.364, 0.5117, 0.6057], ["Ti", 0.0643, 0.5339, 0.4957], ["O", 0.4829, 0.4164, 0.4428], ["O", 0.3342, 0.7229, 0.6596], ["O", 0.8973, 0.4235, 0.3433], ["O", 0.2815, 0.2828, 0.3646], ["O", 0.2887, 0.3475, 0.0718], ["O", 0.8719, 0.7855, 0.3173]]}, "run_times": ["r²SCAN and HSE06 on the channel in our DFT code, 2 runs (3 to 12 atoms): 8 to 30 s each on 16 vCPUs (AMD EPYC, Intel Xeon).", "melt, quench and vibrations of the glass with PET-MAD, 6 runs (111 atoms): 951 to 2,157 s each on 4 vCPUs (AMD EPYC, Intel Xeon).", "r²SCAN relaxation of the glass in our DFT code, 6 runs (111 atoms): 108 to 285 s each on 16 vCPUs (AMD EPYC).", "levels of the glass in our DFT code, once with HSE06 and twice with dielectric-dependent PBE0, 6 runs (111 atoms): 272 to 908 s each on 16 vCPUs (AMD EPYC, Intel Xeon).", "melt and quench of the film with PET-MAD, 16 runs (132 atoms): 1,597 to 3,472 s each on 4 vCPUs (AMD EPYC).", "relaxation of the sheet on the film with PET-MAD and D3, 16 runs (168 atoms): 308 to 651 s each on 4 vCPUs (AMD EPYC).", "r²SCAN+rVV10 relaxation of the stack in our DFT code, 16 runs (168 atoms): 65 to 126 s each on 16 vCPUs (AMD EPYC)."]}